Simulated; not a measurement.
{"formula": "InTe", "space_group": "R3m", "property": "point defect", "of": {"defect": "Sb on Te's site", "site": ["Te", "3a", 0, 0, 0.4894]}, "method": {"name": "r²SCAN+rVV10 supercell at one k-point, searched from several starting structures in PBEsol, corrected for its size, and set against HSE06's band edges", "program": "VASP 6.6.1, with our DFT code for the band edges and the permittivity, and pydefect 0.10.1 for the correction", "known_error": "Twenty-four acceptors' levels were 0.26 eV from measured ones on average, and mostly too deep; formation energies were 0.5 eV off for Schottky and Frenkel pairs, nearly all in halides, and a like calculation of neutral oxygen vacancies was 0.8 eV off."}, "notes": ["Only the nearest neighbours are listed, so longer bonds may be left out.", "The remaining notes are on the crystal's structure and ground state.", "Without spin–orbit coupling, a narrow gap in r²SCAN+rVV10 of a compound of Sb, Te, Hg or Tl can be too wide as well as too narrow."], "caution": "Some of these results are doubtful; see the notes after them.", "values": {"host_band_gap_eV": 1.02, "stable_charges": [0, -1], "transition_levels": [{"charges": "0/-1", "above_valence_band_eV": 0.03, "below_conduction_band_eV": 0.99, "kind": "shallow acceptor"}], "formation_energy_with_fermi_level_at_valence_band_top_eV": {"0": 0.77, "-1": 0.8}, "formation_energy_with_fermi_level_in_mid_gap_eV": 0.29, "growth_for_these_energies": {"favours_the_defect": "most", "chemical_potentials_from_elements_at_0_K_eV": {"Sb": -0.4, "Te": -0.87}, "in_equilibrium_with": ["solid InSb from the Materials Project"]}}, "structure": {"cell": {"a": 4.312, "c": 26.659}, "sites": [["In", "3a", 0, 0, 0], ["In", "3a", 0, 0, 0.1042], ["Te", "3a", 0, 0, 0.2816], ["Te", "3a", 0, 0, 0.4894]], "relaxed_in": "r²SCAN+rVV10", "starting_structure": "a calculated one from the Open Quantum Materials Database"}, "ground_state": {"method": "r²SCAN+rVV10", "program": "our DFT code", "energy_above_hull_meV_per_atom": 0, "magnetic_order": "none"}, "notes_on_the_results": {"notes": ["Charges from +1 to −1 were calculated, in a supercell of 48 atoms whose images lie 12.6 Å apart. There, at one mean-value k-point, away from Γ, VASP relaxed nine defect structures with PBEsol, and then, with r²SCAN+rVV10, the best at each charge that the defect held. A relaxation stops, often at its first step in the second functional, once it is predicted to gain under 4 meV more in the first or 8 meV in the second, and that gain is counted. One that runs out of steps may have up to 50 meV left. The size correction (after Kumagai and Oba) uses a static permittivity of 8.7 to 11.7 by axis. Of two sites it is on the one that is lowest at a charge of −1, by 0.03 eV in PBEsol. Its other charges were started only there, and on another site its levels may differ.", "Aligned by the mean electrostatic potential, HSE06's valence-band top lies 0.15 eV below r²SCAN+rVV10's, and its conduction-band bottom 0.16 eV above r²SCAN+rVV10's, whose gap is 0.70 eV with the supercell's settings. These values leave out spin–orbit coupling, which narrows the ground state's gap by 0.10 eV. Unless it is said below, a deep level stays put while those edges move, so its depth changes by that edge's shift.", "The level (0/−1) is shallow: no deeper state of its hole was found by a search that began in PBEsol, and a hydrogen-like model with a calculated band mass of 0.23 free-electron masses binds it by roughly 0.028 eV.", "At a charge of −1, it has 3 In at 2.80 Å, where Te had 3 In at 2.85 Å, and lies 0.3 Å off the site.", "With the Fermi level less than 0.22 eV below the conduction-band bottom its energy is below zero, so it would form until it had pushed the Fermi level back."]}, "run_times": {"this_property": ["Our DFT code, r²SCAN single point, 2 runs (4 atoms): 6 s (81 k-points) and 9 s (338 k-points) on 4 vCPUs (AMD EPYC).", "Our DFT code, r²SCAN single point with band energies, 2 runs (4 atoms, 196 k-points): 8 s (bands at 9 k-points) and 13 s (bands at 88 k-points) on 4 vCPUs (AMD EPYC).", "Our DFT code, HSE06 single point with band energies (4 atoms, 100 k-points, bands at 2 k-points): 32 s on 16 vCPUs (AMD EPYC).", "Our DFT code, r²SCAN single point with band energies (4 atoms, 196 k-points, bands at 4 k-points): 9 s on 4 vCPUs (Intel Xeon).", "Our DFT code, r²SCAN DFPT Γ-point phonons, permittivity and Born charges with their ground state (4 atoms, 338 k-points, further k-points of its own for the field's response): 52 s on 16 vCPUs (AMD EPYC).", "pydefect, finite-size charge corrections, 8 runs: 2 to 3 s each on 4 vCPUs (AMD EPYC), summing to 20 s.", "Its runs, timed or not, include those on the perfect crystal, and any on an element, but not those behind its hull of competing phases."]}}